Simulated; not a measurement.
{"formula": "CuIn", "space_group": "Cmcm", "property": "Bader charges", "method": {"name": "r²SCAN, with Bader's analysis of the density", "program": "our DFT code", "known_error": "In our tests on over 100 crystals, our DFT code's and VASP's mean charges of an element differed by 0.01 e in the median, and by about 0.3 e at most, in perchlorates, where our DFT code's match a calculation with all the electrons."}, "notes": ["A Bader charge is not an oxidation state: in a salt it's usually smaller, and in an alloy it also counts how the atoms share the space.", "Our own script averages the atoms' charges, and gives any maximum of the density on a bond between two like atoms of a non-metal or metalloid to those atoms.", "Electrons between the atoms, as in an electride, count as an atom's unless the density has a maximum there."], "caution": "The crystal's structure or ground state is in some doubt; see the notes after the results.", "values": {"mean_charges_e": {"Cu": -0.33, "In": 0.33}, "mean_basin_volumes_Å3": {"Cu": 15.1, "In": 19.8}}, "structure": {"cell": {"a": 3.419, "b": 9.811, "c": 4.161}, "sites": [["Cu", "4c", 0, 0.0725, 0.25], ["In", "4c", 0, 0.3493, 0.25]], "relaxed_in": "r²SCAN", "starting_structure": "a calculated one from the Alexandria database"}, "ground_state": {"method": "r²SCAN", "program": "our DFT code", "energy_above_hull_meV_per_atom": 80, "magnetic_order": "none"}, "notes_on_the_results": {"notes": ["The remaining notes are on the crystal's structure and ground state.", "Another structure of this formula, one from Alexandria in space group P6/mmm, lies 80 meV per atom below the crystal."]}, "run_times": {"this_property": ["Our DFT code, r²SCAN single point with Bader charges (4 atoms, 2,940 k-points): 35 s on 4 vCPUs (Intel Xeon)."]}}